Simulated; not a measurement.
{"formula": "MgMn3Te4", "space_group": "P-4m2", "property": "infrared spectrum", "method": {"name": "r²SCAN+rVV10, from the harmonic vibrations at Γ and the Born charges, with those charges from Berry phases, and with the electronic permittivity in PBEsol+U (U = 3.9 eV on Mn)", "program": "dft", "known_error": "In our tests of r²SCAN on 200 measured infrared and Raman lines of 41 crystals, half of the frequencies were within 1.6% and nine in ten within 7%, soft ones worst, but no intensity was compared with a measurement; none of those tests was on a magnet."}, "notes": ["By symmetry, the optical modes are 3A1, seen in Raman spectra alone; and 4B2 + 7E, seen in both Raman and infrared spectra.", "Only a few kinds of bond are examined in naming a mode's motion, so it may also stretch others.", "The magnetic order has less symmetry than the atoms, and the modes are averaged over its domains, so any splitting that it causes is left out.", "The lines are at their harmonic, transverse frequencies. Stability away from Γ wasn't calculated. Intensities are areas, averaged over directions and for a mole of the formula as it's written. A relative one has the largest as 100, and is null where symmetry forbids the line. Brackets give the direction of the field that is absorbed. Only the main shares of the kinetic energy are given.", "The values leave out spin–orbit coupling.", "The remaining notes are on the crystal's structure and ground state.", "Without a U, the gap in r²SCAN+rVV10 of a compound with moments on an open d shell can be several times too narrow.", "With spin–orbit coupling a gap in r²SCAN+rVV10 is usually too narrow, so it needn't be nearer the real one than the gap without.", "r²SCAN+rVV10 can choose the wrong magnetic order, or give one to a crystal that really has none."], "caution": "Some of these results are doubtful; see the notes after them.", "structure": {"cell": {"a": 4.462, "c": 12.656}, "sites": [["Mg", "1a", 0, 0, 0], ["Mn", "1d", 0, 0, 0.5], ["Mn", "2f", 0.5, 0.5, 0.2537], ["Te", "2g", 0, 0.5, 0.1307], ["Te", "2g", 0, 0.5, 0.6231]], "relaxed_in": "r²SCAN+rVV10", "starting_structure": "a calculated one from the Alexandria database"}, "values": {"infrared_active_lines": 11, "strongest_line_cm-1": 189, "its_intensity_km_per_mol": 503, "total_intensity_km_per_mol": 1349, "highest_polar_longitudinal_frequency_cm-1": 296, "lines": [{"frequency_cm-1": 39, "symmetry": "E (⊥ c)", "relative_intensity": 0, "raman_active": true, "kinetic_energy": "Te 69%, Mn 30%"}, {"frequency_cm-1": 40, "symmetry": "E (⊥ c)", "relative_intensity": 0, "raman_active": true, "kinetic_energy": "Te 73%, Mn 22%"}, {"frequency_cm-1": 49, "symmetry": "E (⊥ c)", "relative_intensity": 0, "raman_active": true, "kinetic_energy": "Te 72%, Mn 21%"}, {"frequency_cm-1": 82, "symmetry": "A1", "relative_intensity": null, "raman_active": true, "kinetic_energy": "Te 77%, Mn 23%"}, {"frequency_cm-1": 84, "symmetry": "B2 (∥ c)", "relative_intensity": 0, "raman_active": true, "kinetic_energy": "Te 84%"}, {"frequency_cm-1": 125, "symmetry": "A1", "relative_intensity": null, "raman_active": true, "kinetic_energy": "Te 100%"}, {"frequency_cm-1": 187, "symmetry": "E (⊥ c)", "relative_intensity": 1, "raman_active": true, "kinetic_energy": "Mn 67%, Te 33%", "motion": "stretches Mn–Te"}, {"frequency_cm-1": 188, "symmetry": "E (⊥ c)", "relative_intensity": 1, "raman_active": true, "kinetic_energy": "Mn 68%, Te 32%", "motion": "stretches Mn–Te"}, {"frequency_cm-1": 189, "symmetry": "E (⊥ c)", "relative_intensity": 100, "raman_active": true, "kinetic_energy": "Mn 69%, Te 31%", "motion": "stretches Mn–Te"}, {"frequency_cm-1": 191, "symmetry": "B2 (∥ c)", "relative_intensity": 44, "raman_active": true, "kinetic_energy": "Mn 79%, Te 20%", "motion": "stretches Mn–Te"}, {"frequency_cm-1": 196, "symmetry": "B2 (∥ c)", "relative_intensity": 13, "raman_active": true, "kinetic_energy": "Mn 84%, Te 15%", "motion": "stretches Mn–Te"}, {"frequency_cm-1": 205, "symmetry": "A1", "relative_intensity": null, "raman_active": true, "kinetic_energy": "Mn 77%, Te 23%", "motion": "stretches Mn–Te"}, {"frequency_cm-1": 239, "symmetry": "E (⊥ c)", "relative_intensity": 68, "raman_active": true, "kinetic_energy": "Mg 83%, Te 17%", "motion": "stretches Mg–Te"}, {"frequency_cm-1": 283, "symmetry": "B2 (∥ c)", "relative_intensity": 41, "raman_active": true, "kinetic_energy": "Mg 90%", "motion": "stretches Mg–Te"}]}, "ground_state": {"method": "r²SCAN+rVV10", "program": "dft", "energy_above_hull_meV_per_atom": 25, "magnetic_order": "antiferromagnetic"}, "notes_on_the_results": {"notes": ["Those differ slightly, which adds to the error of any difference between the runs, and can by itself fail a check.", "HSE06 gave no electronic permittivity. The response to a field didn't converge with the k-points of our usual mesh, and no finer one was run. So PBEsol stood in for HSE06, with a U of 3.9 eV on Mn. In our tests PBEsol+U's value was 8 to 34% above HSE06's in seven magnets, and 81% in one with a narrow gap, so it doesn't compare well with another crystal's in HSE06.", "The Born charges, as means over directions and each element's atoms, are 2.03 for Mg, 1.81 for Mn and −1.86 for Te."]}, "run_times": {"this_property": ["r²SCAN+rVV10 finite-difference Γ-point phonons with their ground state (16 atoms, 36 k-points, spin-polarised): 9.3 min on 16 vCPUs (Intel Xeon).", "r²SCAN+rVV10 single point with Berry-phase polarisation, 14 runs (16 atoms, 75 k-points, spin-polarised): 10 to 69 s each on 16 vCPUs, summing to 10 min.", "HSE06 single point (16 atoms, 8 k-points, spin-polarised): 25 s on 16 vCPUs (AMD EPYC).", "HSE06 DFPT permittivity and Born charges with their ground state (16 atoms, 8 k-points, spin-polarised): 19 min on 32 vCPUs (AMD EPYC).", "PBEsol+U single point, 2 runs (16 atoms, spin-polarised): 17 s (18 k-points) and 33 s (72 k-points) on 4 vCPUs.", "PBEsol+U single point with band energies (16 atoms, 72 k-points, bands at 34 k-points, spin-polarised): 37 s on 16 vCPUs (Intel Xeon).", "PBEsol+U single point with band energies (16 atoms, 72 k-points, bands at 3 k-points, spin-polarised): 55 s on 4 vCPUs (Intel Xeon).", "PBEsol+U DFPT permittivity and Born charges with their ground state (16 atoms, 8 k-points, spin-polarised): 62 s on 16 vCPUs (AMD EPYC).", "PBEsol+U DFPT permittivity and Born charges with their ground state (16 atoms, 36 k-points, further k-points of its own for the field's response, spin-polarised): 45 s on 16 vCPUs (AMD EPYC).", "Together these used 16 vCPU-hours."]}}